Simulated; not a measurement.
{"material": "ZrO2 with C on 12.5% of the cation sites, stress-free", "wanted": "its permittivity, stiffness and piezoelectric constants", "series": ["ZrO2 with 4 X on cation sites, in a cell of 32 formula units, stress-free: the element X changes", "Fluorite oxides with 4 C on cation sites, in a cell of 32 formula units, stress-free: the host changes", "ZrO2 with n C on cation sites, in a cell of 32 formula units, stress-free: the number n changes"], "method": "Plane-wave PAW DFT in our DFT code, at 0 K, in a neutral periodic cell of 32 formula units, Zr28C4O64, with a smooth cutoff centred at 570 eV (510 in HSE06). Structures were searched with the learned potential PET-MAD, and relaxed on the forces of r²SCAN+rVV10. The cations are in one fixed quasi-random arrangement. The search for the tetragonal phase leans against forms in which Hf and Zr lose their eighth bond, so such a form can lie lower. The cell's edges are relaxed and its angles held, but for the monoclinic one. Values in r²SCAN, PBEsol, LDA and HSE06 are each relaxed again in that functional, on its own lattice. Gaps are between the last filled and the first empty level on four k-points that include Γ, after a search for lower electronic states. Optical permittivities and Born charges are by perturbation theory, on k-points that our DFT code refines. The ions' harmonic response, the stiffness and the Berry phases are by finite differences on the k-point (¼, ¼, ¼), and in HSE06 on those four points.", "definitions": "Permittivities are relative and at fixed strain, stiffnesses are at fixed field, and piezoelectric constants are the proper ones. All are those of one domain, with no part from moving walls, hopping defects or a change of phase. Axes 1, 2 and 3 are x, y and z, which lie along or near each cell's a, b and c. In the polar phase a is the long axis, and c points along the polarisation as counted from the fluorite structure. The tetragonal phase has a cell like the fluorite's, and its fourfold axis is that of its largest shift, which is usually a. d33f is along c, with the plane across it clamped. A mean is a third of the trace. The effective polar frequency is that at which one vibration with all the Born charges' strength would give the ions' part of the permittivity. The shifts are means along axis 3, for a field or a strain along it, and linearity is tested only there. Coordinations are Hoppe's effective ones.", "known_errors": ["Mean errors of r²SCAN+rVV10 against measurements at room temperature, with marks that were set beforehand: monoclinic and polar fluorites' static permittivity, 17% on 4 values (mark 25%); bulk yttria-stabilised zirconia's static permittivity, 21% on 4 values (mark 20%) and 44% on 1 change with doping, which misses; doped tetragonal and cubic films' static permittivity, 41% on 6 values (mark 25%), which misses; yttria-stabilised zirconia's optical permittivity, 9% on 1 value (mark 10%).", "For HfO2 and its alloys alone, the sizes were off by these amounts: static permittivity −31 to +145% (8 values).", "For ZrO2 and its alloys alone, the sizes were off by these amounts: static permittivity −11 to +27% (6 values); optical permittivity +9% (1 value).", "Laboratories differ by up to about half on these permittivities. Stiffnesses, piezoelectric constants, strained films and uncompensated vacancies weren't checked against measurements.", "Against denser k-meshes, in one or two doped cells, the semilocal permittivities, stiffnesses and e33 moved by 0.2% at most, and the shears' e by under 2%, but the one k-point splits tetragonal HfO2's two equal principal values by up to 6%.", "In 16 polar cells VASP, along our DFT code's patterns of shifts, differed on average by 2.9% in the ions' part of ε33, 3.7% in e33 and 0.6% in C33.", "In 3 doped hafnias, the standard deviation between two or three quasi-random arrangements was 0 to 2% in the monoclinic phase's mean static permittivity, 1 to 5% in the polar one's, 18 to 39% in the tetragonal one's and 7 to 43% in e33.", "In 5 doped zirconias, the standard deviation between two or three quasi-random arrangements was 0 to 1% in the monoclinic phase's mean static permittivity, 1 to 10% in the polar one's, 2 to 7% in the tetragonal one's and 3 to 32% in e33."], "phases": {"polar orthorhombic (Pca2₁)": {"not_found": "It relaxed to a structure nearer to the tetragonal phase. It ended 0.45 Å rms from the pure tetragonal phase, with 12 atoms over 0.7 Å from its sites, and 18% of the way to the monoclinic phase."}, "tetragonal (P4₂/nmc)": {"not_found": "It distorted past our own limits for counting it as that phase. It ended 0.47 Å rms from the pure tetragonal phase, with 13 atoms over 0.7 Å from its sites, and 13% of the way to the monoclinic phase."}, "monoclinic (P2₁/c)": {"mean_static_permittivity": {"r²SCAN+rVV10": 16.7, "r²SCAN": 17.2, "PBEsol": 17.6, "LDA": 16.5, "HSE06": 16.7}, "static_permittivity's_principal_values": {"r²SCAN+rVV10": [15.7, 16.5, 17.9], "r²SCAN": [16.1, 16.9, 18.5], "PBEsol": [16.5, 17.3, 18.9], "LDA": [15.6, 16.3, 17.6], "HSE06": [15.6, 16.5, 18.0]}, "mean_optical_permittivity": {"r²SCAN+rVV10": 4.5, "r²SCAN": 4.47, "PBEsol": 4.87, "LDA": 4.89, "HSE06": 4.17}, "Hill_bulk_and_shear_moduli_GPa": {"r²SCAN+rVV10": [164, 73]}, "gap_eV": {"r²SCAN+rVV10": 3.17, "r²SCAN": 3.24, "PBEsol": 2.75, "LDA": 2.64, "HSE06": 4.41}, "lattice_constants_A": {"r²SCAN+rVV10": [5.345, 5.202, 5.15], "r²SCAN": [5.361, 5.223, 5.164], "PBEsol": [5.335, 5.202, 5.145], "LDA": [5.29, 5.155, 5.103], "HSE06": [5.347, 5.221, 5.15]}, "what_explains_them_in_r²SCAN+rVV10": {"angles_deg": [90.0, 90.0, 98.7], "volume_per_cation_site_A3": 35.39, "density_g_per_cm3": 5.317, "by_element": {"C": {"coordination": 3.0, "bond_A": 1.285, "bader_charge_e": 2.39, "mean_born_charge_e": 2.68, "shift_against_O_pm_per_MV_per_cm": -0.07}, "Zr": {"coordination": 6.4, "bond_A": 2.131, "bader_charge_e": 2.67, "mean_born_charge_e": 5.15, "shift_against_O_pm_per_MV_per_cm": 0.58}, "O": {"coordination": 2.8, "bond_A": 1.963, "bader_charge_e": -1.32, "mean_born_charge_e": -2.42}}, "largest_shear_stress_that_the_held_shape_leaves_GPa": 0.5, "effective_polar_frequency_per_cm": 373, "ions'_part_of_the_permittivity_33": {"linear": 13.3, "between fields of ±1 MV/cm": 13.3}}}}, "changes": {"from": "ZrO2, stress-free", "the monoclinic phase's mean static permittivity": {"r²SCAN+rVV10": -3.1, "r²SCAN": -2.9, "PBEsol": -3.0, "LDA": -3.0, "HSE06": -2.5, "methods_agree_on_the_sign": "yes"}}, "r²SCAN+rVV10_structure_of_the_monoclinic_phase": {"cell_A": [[10.659, -0.8, 0.0], [-0.797, 10.374, 0.0], [0.0, 0.0, 10.301]], "fractional_positions": {"C": "0.9413 0.8962 0.0567; 0.2009 0.3932 0.1976; 0.4490 0.3919 0.5567; 0.5565 0.8638 0.8065", "Zr": "0.9781 0.0060 0.5202; 0.0041 0.2170 0.2600; 0.0297 0.2419 0.7736; 0.9812 0.5233 0.0183; 0.9867 0.5108 0.5194; 0.0273 0.7269 0.2787; 0.0273 0.7351 0.7640; 0.2309 0.0165 0.2209; 0.2298 0.0053 0.7362; 0.2634 0.2291 0.9721; 0.2577 0.2242 0.4803; 0.2386 0.5280 0.7295; 0.2664 0.7247 0.9909; 0.2837 0.7271 0.4760; 0.4840 0.0218 0.0271; 0.4737 0.0159 0.5176; 0.5254 0.2483 0.2635; 0.5198 0.2358 0.7808; 0.4806 0.5271 0.0135; 0.5184 0.7328 0.2756; 0.7235 0.0180 0.2360; 0.7473 0.0357 0.7260; 0.7775 0.2462 0.9779; 0.7752 0.2440 0.4777; 0.7305 0.5197 0.2369; 0.7309 0.5271 0.7215; 0.7545 0.7204 0.9799; 0.7666 0.7347 0.4805", "O": "0.1457 0.1603 0.1295; 0.1112 0.1033 0.3739; 0.1374 0.1420 0.6154; 0.1280 0.1104 0.8664; 0.0852 0.4040 0.1603; 0.2103 0.3487 0.3136; 0.0791 0.3979 0.6396; 0.1980 0.3502 0.8468; 0.1202 0.6613 0.1119; 0.1134 0.6091 0.3891; 0.1264 0.6514 0.6278; 0.1117 0.5979 0.8740; 0.0324 0.9134 0.1364; 0.1900 0.8531 0.3253; 0.0469 0.9097 0.6728; 0.2016 0.8380 0.8410; 0.3879 0.1516 0.1287; 0.3616 0.1128 0.3711; 0.3848 0.1566 0.6270; 0.3706 0.0978 0.8720; 0.2904 0.4075 0.1166; 0.4572 0.3483 0.4412; 0.3332 0.3978 0.5929; 0.4407 0.3424 0.9143; 0.4066 0.6735 0.1083; 0.3720 0.6252 0.3568; 0.3592 0.6473 0.6267; 0.3488 0.5860 0.8888; 0.3098 0.9115 0.0819; 0.4501 0.8622 0.4050; 0.3020 0.9164 0.5823; 0.4654 0.8488 0.8847; 0.6283 0.1603 0.1230; 0.6123 0.1081 0.3753; 0.6367 0.1471 0.6207; 0.6167 0.1035 0.8808; 0.5487 0.4138 0.1631; 0.6986 0.3454 0.3372; 0.5389 0.4047 0.6381; 0.6887 0.3455 0.8334; 0.6371 0.6519 0.1218; 0.6316 0.6140 0.3675; 0.6576 0.6559 0.6261; 0.6248 0.5889 0.8861; 0.5687 0.9089 0.1449; 0.6965 0.8573 0.3472; 0.5511 0.9098 0.6915; 0.6726 0.8551 0.8470; 0.8662 0.1571 0.1355; 0.8631 0.0957 0.3757; 0.8932 0.1559 0.6217; 0.8651 0.1201 0.8633; 0.8155 0.4120 0.0931; 0.9511 0.3400 0.3984; 0.8074 0.4046 0.5911; 0.9495 0.3560 0.9050; 0.8790 0.6538 0.1273; 0.8702 0.5970 0.3728; 0.8926 0.6461 0.6265; 0.8687 0.6147 0.8709; 0.8256 0.9034 0.0941; 0.9479 0.8437 0.4097; 0.8030 0.9114 0.5971; 0.9474 0.8515 0.9407"}}, "run_times": ["one phase's search with PET-MAD, and its r²SCAN+rVV10 relaxations in our DFT code, 6 runs (96 atoms): 419 to 695 s each on 8 vCPUs (AMD EPYC).", "r²SCAN+rVV10 relaxations and responses to fields and strains, for 1 phase, in our DFT code (96 atoms): 798 s on 16 vCPUs (AMD EPYC).", "the phases relaxed again in r²SCAN, in our DFT code, with steps from PET-MAD (96 atoms): 48 s on 8 vCPUs (AMD EPYC).", "r²SCAN relaxations and responses to fields and strains, for 1 phase, in our DFT code (96 atoms): 363 s on 16 vCPUs (AMD EPYC).", "the phases relaxed again in PBEsol, in our DFT code, with steps from PET-MAD (96 atoms): 71 s on 8 vCPUs (AMD EPYC).", "PBEsol relaxations and responses to fields and strains, for 1 phase, in our DFT code (96 atoms): 243 s on 16 vCPUs (AMD EPYC).", "the phases relaxed again in LDA, in our DFT code, with steps from PET-MAD (96 atoms): 56 s on 8 vCPUs (AMD EPYC).", "LDA relaxations and responses to fields and strains, for 1 phase, in our DFT code (96 atoms): 185 s on 16 vCPUs (AMD EPYC).", "HSE06 relaxations and responses to fields and strains, for 1 phase, in our DFT code (96 atoms): 87 s on one H200."]}